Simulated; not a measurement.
{"formula": "BaMnGa3", "space_group": "Pm-3m", "property": "magnetocrystalline anisotropy and orbital moments", "method": {"name": "r²SCAN with spin–orbit coupling, by second variation with a local stand-in for r²SCAN's exchange–correlation kernel in the spins' response", "program": "dft", "known_error": "We haven't tested its orbital moments against measurements."}, "notes": ["Orbital moments are means over a site's atoms, within atomic spheres, in second variation, and positive where parallel to the atom's spin.", "The finest k-mesh has 216 points, with 128 empty bands and a smearing of 0.1 eV.", "The remaining notes are on the crystal's structure and ground state.", "r²SCAN can give a metal moments that are too large, or that the real one lacks, and can choose the wrong order."], "values": {"anisotropy_constant_MJ_per_m3": null, "orbital_moments_μB": {"spins along a": {"Mn": 0.009}}}, "structure": {"cell": {"a": 4.821}, "sites": [["Ba", "1a", 0, 0, 0], ["Mn", "1b", 0.5, 0.5, 0.5], ["Ga", "3c", 0, 0.5, 0.5]], "relaxed_in": "r²SCAN", "starting_structure": "a calculated one from the Alexandria database"}, "ground_state": {"method": "r²SCAN", "program": "dft", "energy_above_hull_meV_per_atom": 81, "magnetic_order": "antiferromagnetic"}, "notes_on_the_results": {"notes": ["In the calculated order, spins are opposed in all of the Mn–Mn pairs at 4.82 Å. The real crystal's pattern can be another.", "Spin–orbit coupling is added to the collinear state by second variation. In r²SCAN the spin moments within atomic spheres are Mn ±2.50 μB.", "The crystal and its order are cubic, so to second order in the coupling no direction is favoured. The fourth-order constant that is left isn't calculated. In a metal it is usually some hundredths of a MJ/m³, but can be much more where an atom has a large orbital moment."]}, "run_times": {"this_property": ["r²SCAN single point with force-theorem magnetic anisotropy (10 atoms, 6×6×6 k-mesh, spin-polarised): 76 s on 4 vCPUs (Intel Xeon)."]}}